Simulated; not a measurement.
{"property": "adsorption energy beyond DFT", "adsorbate": "AlMe2Cl", "adsorbate_name": "chlorodimethylaluminium", "adsorbate_formula": "C2H6AlCl", "surface": "bare Al(111)", "series": ["Adsorption of the methylaluminium chlorides on bare Al(111), changing the number of Cl", "Adsorption of compounds of Al on bare Al(111), changing the ligands", "Adsorption of AlMe2Cl on the close-packed faces of bare metals, changing the metal"], "definition": "The energy of the slab with one adsorbate, less those of the relaxed clean slab and the free adsorbate, so that a negative one means binding. It has no zero-point, thermal or spin–orbit term.", "slab": "The slab was cut from the bulk crystal, with 4 atomic layers. The lowest 2 are held at the bulk's places. Its cell has 64 Al, and one adsorbate on one side, which is 0.91 per nm².", "structures": "A value beyond DFT is from single points on r²SCAN+rVV10's lattice and structures, and not at its own minimum. The structure with the adsorbate is the lowest found in which it stays whole, from poses that learned potentials proposed. Its Cl is bonded to 1 Al of the surface.", "methods": {"RPA": "Exact exchange and the RPA's correlation on PBEsol's orbitals, with PAW, cutoffs of 570 eV for the orbitals and 200 eV for the response, and the DFT code's own corrections for that cutoff and for the mesh. It takes the whole slab, without spin, in a cell 24 Å high, with a shifted 2×2 mesh, and the free adsorbate in a box. The slab has Fermi–Dirac smearing of 0.1 eV.", "the functionals": "Plane-wave PAW DFT, with a dipole correction and Gaussian smearing of 0.2 eV, extrapolated to none. r²SCAN+rVV10 relaxed the slabs at a cutoff of 570 eV with a shifted 2×2 mesh, and their energies are single points with a Γ-centred 3×3 mesh. rev-vdW-DF2 and vdW-DF2 each relaxed the lowest structure and its references again, with no search of its own (so a looser form may be lower in it) and with the slab scaled to its own lattice, at 510 eV (570 for vdW-DF2). The free adsorbate is in a box, at Γ with 0.01 eV of smearing, relaxed from a conformer that the learned potential OrbMol chose. The DFT code's cutoffs are the middle of a smooth edge, and its single points have its search for lower electronic states. The slab's runs have no spin."}, "known_errors": {"beyond DFT": "This sort of face and adsorbate is unchecked against measurements. Against 16 measured energies of NH₃ and small organic molecules on Cu, Ag, Au and Pt, RPA erred by 0.12 eV (18%) on average, and missed our marks for changes between like cases; r²SCAN+rVV10 erred by 0.22 eV (31%) in the same cases. In tests of convergence alone, a finer mesh or a higher response cutoff moved the RPA by 0.01 eV (1%) on average.", "the functionals": "Against 16 measured energies of NH₃ and small organic molecules on Cu, Ag, Au and Pt, r²SCAN+rVV10 failed our check. It missed them by 0.22 eV on average (31% of their mean), always binding too strongly, and changes between like cases by 0.22 eV (42%). The other methods' errors in the energies were 11% in rev-vdW-DF2, 34% in vdW-DF2 and 55% in RPBE (4 cases). None of those adsorbates had Al or Cl. Against the RPA on its own structures, on Cu, Ru, Mo and TiN, r²SCAN+rVV10 bound molecules more strongly by 0.42 eV on average (44%, in 38 cases), and atoms and radicals by 0.45 eV (12%, in 17). rev-vdW-DF2 did so by 21% and 13%. In 70 random cases, two searches that were at least as thorough as this one differed by over 0.05 eV in five (by up to 1.2 eV, or about 50%), and in a sixth only one of them found a minimum with the molecule whole. So a lower structure is missed in a few per cent or more. In 25 cases, 1.3 to 2 times the area moved the energy by 0.02 eV on average (1%), and 0.19 at most. On ten metallic faces two more held layers moved CO's and O's energies by 0.06 eV on average (2%), and by 0.13 at most."}, "notes": ["The energies count from a single molecule, but its vapour can be largely dimers or larger clusters, from which it would bind less strongly."], "adsorption_energy_eV": {"RPA": -0.58, "r²SCAN+rVV10": -0.91, "rev-vdW-DF2": -0.92, "vdW-DF2": -0.6}, "agreement": "All the methods agree on the sign.", "structure": {"about": "In Å, from the slab's nearest atom, with z along the outward normal.", "cell_ang": [[11.281, 0.0, 0.0], [-5.641, 9.77, 0.0], [0.0, 0.0, 28.0]], "adsorbate": ["Al 1.93 -1.13 2.36", "C 3.29 0.03 3.18", "H 3.08 0.05 4.26", "H 3.28 1.07 2.83", "H 4.30 -0.36 3.05", "C 1.59 -2.88 3.19", "H 2.42 -3.57 3.05", "H 0.68 -3.37 2.84", "H 1.47 -2.71 4.27", "Cl -0.05 0.03 2.43"], "nearest_atoms_of_the_slab": ["Al 0.00 0.00 0.00", "Al 1.46 -2.46 -0.19", "Al 2.86 -0.04 -0.19", "Al 0.04 -4.90 -0.24", "Al 4.27 2.42 -0.24", "Al 5.67 -0.03 -0.24", "Al 2.86 -4.90 -0.24", "Al 4.28 -2.47 -0.22", "Al -1.38 -2.46 -0.27", "Al 1.44 2.43 -0.27", "Al -1.39 2.44 -0.27", "Al -2.81 -0.02 -0.27"]}, "run_times": ["the RPA on PBEsol's orbitals, in the DFT code (74 atoms): 185 s on one H100.", "the RPA on PBEsol's orbitals, in the DFT code (64 atoms): 133 s on one H200.", "the RPA on PBEsol's orbitals, for the free adsorbate, in the DFT code (10 atoms): 28 s on one H100."]}